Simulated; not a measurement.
{"material": "amorphous SiO₂/largely crystalline HfO₂ with an oxide layer of 75% Th and 25% Ba", "family": "dipole layers between amorphous silica and largely crystalline hafnia", "design": {"dopant": "Th", "codopant": "Ba", "share": 25}, "added_cations_1e14_per_cm2": {"Ba": 1.81, "Th": 5.44}, "method": "Learned potentials made this structure. NEP89 quenched the two films, and PET-MAD relaxed them, and then, with every mass set to 25 u, melted the middle of the stack at 5000 K, held it at 3200 K for 4.5 ps, cooled it to 1400 K in 9 ps and then to 100 K, and relaxed it. r²SCAN at 500 eV (PAW, Γ point, dipole correction) then relaxed it for up to 12 steps, towards 0.12 eV/Å. Atoms tagged 0 stayed where the potentials put them, and those tagged 2 moved as one body. The undoped stacks' and crystalline oxides' values were calculated beforehand in the DFT code, with the same PAW files. A threshold shift is the vacuum step of a blank, which is the same stack with a layer of HfO₂, less this stack's.", "check_against_measurements": "This method missed its check: for six elements, differences between mean shifts were 0.32 V off, where 0.25 was allowed and predicting no change gives 0.44. That supports a large change's direction, and not its size. The other quantities are unchecked. No measured shift was compared for Ba. No measured shift was compared for Th.", "limits": "There is no silicon channel, gate metal or fixed charge, and the layer was put at the interface by hand. The potentials have no explicit long-range electrostatics. PET-MAD's energies favour large dipoles more than r²SCAN's do, so it probably exaggerates differences between layers. The slab's free faces can set its gap. The melt's height is fixed by an assumed volume for each oxide, which the added thickness mostly repeats.", "note": "This is one small glass. Its step scatters from glass to glass by 0.6 to 1.2 V, depending on the layer, so only the mean of many is a prediction. A state's shares are as the DFT code divides it among the atoms, and another division would give other shares.", "zero_of_the_shifts": "The blank only adds HfO₂ to HfO₂, which should shift nothing, yet its vacuum step lies 0.26 ± 0.05 V from that of the stack with no layer, for an unknown cause. So the zero of these shifts is unsure by about that much, and those from the blank were mostly more negative than the measured ones.", "threshold_shift_of_all_cells_V": {"mean": -0.793, "standard_error": 0.072, "cells": 128, "mean_from_the_stack_with_no_layer": -0.529}, "r2SCAN": {"vacuum_step_hafnia_less_silica_eV": -1.37, "slab_gap_eV": 4.21, "highest_filled_state_shares": {"Si": 0.0, "O": 0.94, "Hf": 0.03, "Th": 0.03, "Ba": 0.0}, "lowest_empty_state_shares": {"Si": 0.0, "O": 0.39, "Hf": 0.6, "Th": 0.01, "Ba": 0.0}, "threshold_shift_V": 0.409, "largest_force_left_eV_per_angstrom": 0.054, "dopants": {"Ba": {"effective_coordination_number": 5.66, "oxygen_bond_angstrom": 2.683, "share_of_its_oxygens_on_Si": 0.5, "share_of_its_oxygens_on_Hf": 0.5}, "Th": {"effective_coordination_number": 6.12, "oxygen_bond_angstrom": 2.345, "share_of_its_oxygens_on_Si": 0.35, "share_of_its_oxygens_on_Hf": 0.74}}, "Si_O_Si_bridges": 41, "oxygens_on_one_Si": 14, "O_O_bonds": 0}, "structure_from_the_learned_potentials": {"cell_angstrom": [10.5, 10.5, 29.0], "elements": "Si O Si O O Si Si O Si O O O O Si O Si O O O O Si O Si O O Si Si Si O O O O Si O O Si O O O Si O O O Si O Si O O O O O O O Si Si O O O O O O O Si Si Si O Si O O Si O O Hf Hf Hf Hf Hf O O O Hf Hf O Hf Hf O O O O O O Hf O O O O O O Hf Hf O Hf O O O O O O Hf O O O Hf O Hf O Hf Hf O O O O O Hf O Hf O O O O O Hf Hf O Hf Hf O O O O O O O O Th O Th O O Ba O O O O Th Th Th O O O O Ba O Th O O", "tags": "1111001010010000000001011110000101010010101000101011001100011111111100112221222221112211211212121111121211121212221211212212121212211221211121221111111111111111111111", "positions_angstrom": [[7.606, 4.965, 8.889], [6.997, 4.163, 10.161], [0.995, 0.257, 12.711], [1.048, 5.931, 14.24], [0.617, 8.298, 5.61], [5.634, 7.336, 8.291], [6.244, 4.626, 11.549], [6.863, 6.361, 8.741], [10.305, 2.306, 16.233], [8.092, 10.269, 7.687], [0.619, 5.64, 5.746], [4.922, 7.904, 9.64], [3.835, 1.949, 5.12], [0.667, 4.243, 6.576], [4.625, 6.351, 7.465], [8.202, 0.136, 6.092], [4.425, 3.103, 7.362], [7.179, 9.641, 5.28], [0.771, 4.534, 8.175], [8.822, 2.155, 8.321], [4.677, 1.736, 8.2], [2.519, 4.261, 12.763], [8.435, 2.931, 6.954], [2.379, 8.752, 9.496], [9.147, 6.998, 11.589], [3.4, 3.846, 11.488], [3.421, 0.97, 10.903], [1.352, 7.004, 6.206], [7.817, 1.752, 5.969], [5.42, 7.312, 5.119], [9.778, 3.491, 6.254], [10.234, 8.099, 9.542], [3.579, 0.453, 5.763], [7.379, 0.468, 12.846], [2.006, 3.444, 6.144], [3.675, 8.602, 10.442], [9.753, 10.49, 5.612], [1.272, 7.04, 7.84], [2.639, 4.07, 10.058], [5.799, 8.831, 5.685], [3.445, 7.877, 11.86], [2.869, 7.014, 5.658], [9.993, 0.077, 12.125], [7.788, 0.97, 8.735], [6.238, 1.427, 8.524], [0.658, 9.84, 6.108], [9.077, 5.554, 9.281], [2.009, 0.063, 5.553], [0.768, 5.836, 10.52], [0.725, 9.852, 7.717], [8.109, 0.695, 10.322], [8.92, 2.392, 12.566], [3.978, 0.544, 7.341], [3.627, 3.347, 5.966], [9.882, 6.646, 10.203], [1.267, 9.622, 13.901], [5.976, 8.555, 7.278], [4.214, 4.76, 5.367], [7.401, 4.099, 7.477], [4.676, 4.811, 11.263], [2.782, 3.584, 16.09], [3.688, 1.659, 9.473], [8.234, 6.409, 12.828], [1.079, 4.374, 9.754], [8.611, 0.948, 11.895], [4.329, 10.094, 10.838], [1.03, 8.481, 8.642], [6.805, 6.078, 12.041], [4.566, 9.791, 5.202], [4.319, 6.324, 5.862], [1.321, 1.706, 13.404], [0.227, 3.336, 10.619], [6.78, 4.38, 22.349], [9.368, 2.627, 23.448], [4.117, 9.629, 23.441], [9.589, 6.337, 19.783], [9.37, 9.627, 23.445], [8.221, 0.88, 23.873], [5.371, 6.128, 21.865], [2.65, 6.129, 22.06], [1.534, 4.38, 22.352], [2.36, 7.679, 18.284], [4.087, 1.196, 19.572], [5.687, 2.494, 19.73], [9.367, 6.126, 23.447], [5.411, 4.383, 23.824], [3.235, 0.989, 16.617], [1.369, 3.771, 19.967], [0.161, 7.882, 23.814], [1.541, 8.167, 20.165], [4.24, 6.041, 14.956], [1.534, 7.88, 22.344], [0.827, 1.073, 15.937], [8.22, 4.38, 23.876], [6.594, 0.78, 20.258], [0.16, 4.375, 23.822], [7.124, 2.429, 18.256], [1.08, 9.488, 17.966], [4.766, 10.254, 16.148], [2.738, 1.996, 14.902], [1.214, 0.978, 20.173], [6.783, 7.875, 22.346], [8.907, 5.166, 16.62], [2.647, 2.632, 22.064], [6.319, 9.762, 17.805], [2.832, 5.868, 17.425], [0.41, 6.515, 18.35], [0.122, 2.622, 21.866], [7.541, 4.453, 17.792], [7.901, 6.126, 22.054], [7.791, 6.248, 18.878], [5.368, 2.638, 21.865], [6.784, 0.88, 22.346], [2.647, 9.631, 22.053], [0.099, 9.685, 19.731], [5.41, 0.881, 23.813], [4.432, 4.848, 16.507], [7.86, 0.588, 17.547], [8.221, 7.873, 23.873], [9.346, 0.807, 19.027], [7.896, 2.632, 22.059], [2.97, 7.884, 23.871], [6.244, 3.871, 16.046], [4.118, 2.631, 23.45], [9.257, 8.257, 19.876], [1.531, 0.88, 22.346], [4.04, 7.281, 19.481], [2.97, 0.878, 23.872], [8.755, 1.932, 16.156], [0.119, 9.631, 21.86], [5.411, 7.88, 23.817], [0.503, 9.559, 16.059], [10.189, 2.647, 19.804], [2.97, 4.383, 23.881], [4.119, 6.13, 23.45], [5.751, 6.259, 19.698], [5.37, 9.626, 21.858], [9.119, 9.63, 16.588], [8.863, 5.068, 13.407], [6.412, 4.359, 20.209], [0.126, 6.125, 21.867], [6.504, 7.966, 20.29], [0.161, 0.875, 23.82], [7.893, 9.627, 22.064], [2.781, 7.364, 14.01], [5.796, 5.791, 17.691], [2.575, 2.369, 18.467], [4.555, 1.441, 14.496], [7.914, 7.563, 13.878], [6.116, 8.842, 12.553], [3.771, 9.053, 17.591], [4.485, 8.949, 14.736], [6.621, 0.557, 15.816], [0.199, 3.415, 15.142], [6.901, 2.302, 14.361], [0.191, 3.927, 12.804], [0.735, 5.372, 16.362], [6.346, 3.534, 12.701], [4.42, 3.539, 18.428], [9.066, 4.214, 19.475], [1.506, 7.796, 16.079], [7.42, 7.577, 16.337], [2.014, 0.3, 11.415], [4.95, 9.535, 19.615], [3.777, 2.253, 11.831], [0.271, 2.902, 17.694]]}, "structure_after_r2SCAN": {"cell_angstrom": [10.5, 10.5, 29.0], "elements": "Si O Si O O Si Si O Si O O O O Si O Si O O O O Si O Si O O Si Si Si O O O O Si O O Si O O O Si O O O Si O Si O O O O O O O Si Si O O O O O O O Si Si Si O Si O O Si O O Hf Hf Hf Hf Hf O O O Hf Hf O Hf Hf O O O O O O Hf O O O O O O Hf Hf O Hf O O O O O O Hf O O O Hf O Hf O Hf Hf O O O O O Hf O Hf O O O O O Hf Hf O Hf Hf O O O O O O O O Th O Th O O Ba O O O O Th Th Th O O O O Ba O Th O O", "tags": "1111001010010000000001011110000101010010101000101011001100011111111100112221222221112211211212121111121211121212221211212212121212211221211121221111111111111111111111", "positions_angstrom": [[7.621, 4.973, 8.871], [7.038, 4.155, 10.136], [0.991, 0.244, 12.609], [0.968, 5.916, 14.094], [0.617, 8.298, 5.61], [5.634, 7.336, 8.291], [6.208, 4.607, 11.479], [6.863, 6.361, 8.741], [10.29, 2.287, 16.082], [8.092, 10.269, 7.687], [0.619, 5.64, 5.746], [4.956, 7.931, 9.632], [3.835, 1.949, 5.12], [0.667, 4.243, 6.576], [4.625, 6.351, 7.465], [8.202, 0.136, 6.092], [4.425, 3.103, 7.362], [7.179, 9.641, 5.28], [0.771, 4.534, 8.175], [8.822, 2.155, 8.321], [4.677, 1.736, 8.2], [2.512, 4.23, 12.723], [8.435, 2.931, 6.954], [2.411, 8.766, 9.428], [9.154, 6.883, 11.568], [3.389, 3.815, 11.449], [3.414, 0.959, 10.868], [1.352, 7.004, 6.206], [7.817, 1.752, 5.969], [5.42, 7.312, 5.119], [9.778, 3.491, 6.254], [10.269, 8.083, 9.574], [3.579, 0.453, 5.763], [7.392, 0.4, 12.806], [2.006, 3.444, 6.144], [3.682, 8.615, 10.396], [9.753, 10.49, 5.612], [1.272, 7.04, 7.84], [2.607, 3.985, 10.028], [5.799, 8.831, 5.685], [3.427, 7.858, 11.781], [2.869, 7.014, 5.658], [9.99, 0.021, 12.044], [7.788, 0.97, 8.735], [6.238, 1.427, 8.524], [0.658, 9.84, 6.108], [9.099, 5.572, 9.204], [2.009, 0.063, 5.553], [0.775, 5.781, 10.508], [0.725, 9.852, 7.717], [8.101, 0.658, 10.3], [8.911, 2.336, 12.546], [3.978, 0.544, 7.341], [3.627, 3.347, 5.966], [9.905, 6.609, 10.178], [1.303, 9.622, 13.788], [5.976, 8.555, 7.278], [4.214, 4.76, 5.367], [7.401, 4.099, 7.477], [4.648, 4.784, 11.14], [2.786, 3.546, 15.931], [3.685, 1.664, 9.455], [8.185, 6.338, 12.787], [1.062, 4.318, 9.734], [8.612, 0.896, 11.862], [4.334, 10.097, 10.814], [1.035, 8.482, 8.637], [6.75, 6.064, 11.986], [4.566, 9.791, 5.202], [4.319, 6.324, 5.862], [1.286, 1.704, 13.269], [0.172, 3.289, 10.56], [6.779, 4.397, 22.146], [9.367, 2.644, 23.244], [4.116, 9.646, 23.237], [9.553, 6.355, 19.618], [9.369, 9.644, 23.242], [8.22, 0.898, 23.67], [5.37, 6.145, 21.661], [2.649, 6.146, 21.857], [1.533, 4.397, 22.148], [2.353, 7.672, 18.103], [4.09, 1.195, 19.386], [5.679, 2.506, 19.534], [9.366, 6.143, 23.244], [5.41, 4.4, 23.621], [3.192, 0.962, 16.471], [1.359, 3.792, 19.782], [0.16, 7.899, 23.61], [1.552, 8.196, 19.984], [4.247, 5.986, 14.763], [1.533, 7.898, 22.14], [0.796, 1.057, 15.768], [8.219, 4.397, 23.672], [6.592, 0.784, 20.056], [0.16, 4.392, 23.618], [7.111, 2.437, 18.077], [1.082, 9.503, 17.795], [4.752, 10.248, 15.97], [2.735, 1.97, 14.748], [1.223, 0.992, 19.976], [6.782, 7.892, 22.142], [8.886, 5.181, 16.481], [2.646, 2.649, 21.86], [6.28, 9.753, 17.646], [2.807, 5.871, 17.221], [0.383, 6.538, 18.201], [0.122, 2.639, 21.662], [7.496, 4.459, 17.608], [7.9, 6.143, 21.85], [7.766, 6.27, 18.701], [5.367, 2.655, 21.661], [6.783, 0.897, 22.142], [2.646, 9.648, 21.849], [0.093, 9.698, 19.536], [5.409, 0.898, 23.609], [4.416, 4.83, 16.331], [7.827, 0.578, 17.417], [8.22, 7.89, 23.67], [9.339, 0.818, 18.883], [7.895, 2.649, 21.856], [2.97, 7.901, 23.667], [6.229, 3.86, 15.9], [4.117, 2.648, 23.247], [9.247, 8.274, 19.716], [1.53, 0.897, 22.143], [4.029, 7.282, 19.286], [2.969, 0.895, 23.668], [8.74, 1.923, 16.036], [0.118, 9.648, 21.657], [5.41, 7.897, 23.613], [0.479, 9.554, 15.914], [10.161, 2.664, 19.62], [2.969, 4.4, 23.678], [4.118, 6.148, 23.246], [5.742, 6.265, 19.502], [5.369, 9.643, 21.654], [9.107, 9.626, 16.472], [8.731, 4.963, 13.364], [6.415, 4.37, 20.01], [0.125, 6.142, 21.663], [6.473, 7.98, 20.093], [0.16, 0.892, 23.616], [7.892, 9.644, 21.86], [2.751, 7.33, 13.904], [5.777, 5.805, 17.495], [2.561, 2.357, 18.307], [4.546, 1.37, 14.38], [7.915, 7.526, 13.807], [6.112, 8.8, 12.476], [3.741, 9.049, 17.418], [4.476, 8.897, 14.604], [6.626, 0.539, 15.677], [0.166, 3.413, 15.01], [6.929, 2.288, 14.246], [0.144, 3.937, 12.724], [0.683, 5.383, 16.229], [6.267, 3.485, 12.595], [4.409, 3.561, 18.264], [9.052, 4.229, 19.308], [1.454, 7.779, 15.924], [7.398, 7.608, 16.235], [1.994, 0.283, 11.306], [4.908, 9.537, 19.434], [3.764, 2.226, 11.814], [0.262, 2.891, 17.536]]}, "run_times": ["melt and quench of 2 cells with the learned potential PET-MAD, 64 runs (166 atoms): 2,287 to 4,981 s each on 4 vCPUs (AMD EPYC, Intel Xeon).", "r²SCAN relaxation, 128 runs (166 atoms): 161 to 1,592 s each on 16 vCPUs (AMD EPYC, Intel Xeon).", "HSE06 single point, 4 runs (166 atoms): 442 to 631 s each on 16 vCPUs (AMD EPYC)."]}